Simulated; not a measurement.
{"formula": "La2O(CN2)2", "space_group": "C2/c", "property": "lattice thermal conductivity", "of": {"temperature_K": 600}, "method": {"name": "the phonons' Boltzmann equation with three-phonon, four-phonon and isotope scattering, and wave-like tunnelling between branches, on forces from r²SCAN", "program": "The DFT code, phono3py 4.13 and FourPhonon 1.3, with our own scripts for the force constants", "known_error": "In our test of r²SCAN near 300 K on 7 crystals with such strongly damped phonons, it was typically a factor of 1.4 from the measured value, and mostly too low."}, "notes": ["The conductivity is a mean over directions, for the perfect lattice as it is at 0 K, whether or not that survives to this temperature.", "The force constants were fitted to the forces in 78 randomly displaced supercells, with Born charges found by perturbation theory with r²SCAN.", "The strongest bonds set the cubic forces' share, which says little of a loosely held atom.", "The carriers' medians are weighted by the heat that each mode carries, and that of the free path needn't be the product of the other two. These medians follow whichever modes still carry the heat, so more scattering can raise them.", "Branches are counted from the lowest at each wavevector.", "The phonons' mesh has 378 wavevectors, and a listed mode's share of the heat is that of all its equivalent wavevectors together. The modes nearest Γ also stand for the longer waves that the mesh misses, so their shares, and those of the lowest frequencies, depend on the mesh.", "Tunnelling between branches is in the conductivity, and is left out of the shares of the heat and of the medians.", "The grains' walls are taken to scatter every phonon. The values by axis within one grain have the bulk crystal's tunnelling.", "Wavevectors q are in the reciprocal axes of the conventional cell.", "The remaining notes are on the crystal's structure and ground state.", "The gap in r²SCAN is typically 20 to 30% too narrow, by our tests."], "caution": "Some of these results are doubtful; see the notes after them.", "structure": {"cell": {"a": 13.54, "b": 6.262, "c": 6.108, "beta": 104.76}, "sites": [["La", "8f", 0.1006, 0.2146, 0.0754], ["C", "8f", 0.1526, 0.2736, 0.6116], ["O", "4e", 0, 0.9741, 0.25], ["N", "8f", 0.0922, 0.3823, 0.4705], ["N", "8f", 0.2084, 0.1582, 0.7523]], "relaxed_in": "r²SCAN", "starting_structure": "a measured one from the Crystallography Open Database"}, "values": {"conductivity_W_per_m_K": 1.9, "conductivity_by_axis_W_per_m_K": {"a": 1.8, "b": 1.8, "c": 2.0}, "principal_conductivities_W_per_m_K": [1.8, 1.8, 2.0], "isotopically_pure_conductivity_W_per_m_K": 1.9, "conductivity_in_100_nm_grains_W_per_m_K": 1.6, "conductivity_by_axis_within_one_100_nm_grain_W_per_m_K": {"a": 1.6, "b": 1.6, "c": 1.6}, "frequency_below_which_heat_is_carried_in_100_nm_grains_cm-1": {"50%": 58, "90%": 159}, "percent_of_heat_by_the_lowest_three_branches_in_100_nm_grains": 77, "lattice_thermal_diffusivity_mm2_per_s": 0.74, "isochoric_heat_capacity_MJ_per_m3_K": 2.54, "heat_carriers": {"median_free_path_nm": 14, "median_speed_km_per_s": 2.6, "median_lifetime_ps": 4.8, "percent_of_heat_capacity_that_carries_half_the_heat": 0.57}, "frequency_below_which_heat_is_carried_cm-1": {"50%": 52, "90%": 131}, "percent_of_heat_by_frequency_cm-1": {"0 to 25": 10, "25 to 50": 34, "50 to 75": 30, "75 to 100": 10, "100 to 125": 4, "125 to 150": 3, "150 to 175": 1, "175 to 200": 1, "200 to 225": 1, "over 225": 5}, "percent_of_heat_by_branch": {"1": 27, "2": 27, "3": 28, "4": 2, "5": 2, "6": 1, "7 to 54": 14}, "modes_that_carry_the_most_heat": [{"branch": 3, "at": "q = (0, 0, 1/9)", "equivalent_wavevectors": 2, "frequency_cm-1": 33, "speed_km_per_s": 5.2, "lifetime_ps": 21, "percent_of_heat": 4.8}, {"branch": 3, "at": "q = (0, 1/7, 0)", "equivalent_wavevectors": 2, "frequency_cm-1": 43, "speed_km_per_s": 5.5, "lifetime_ps": 8.9, "percent_of_heat": 3.1}, {"branch": 3, "at": "q = (1/3, 0, 0)", "equivalent_wavevectors": 2, "frequency_cm-1": 51, "speed_km_per_s": 5.7, "lifetime_ps": 7.6, "percent_of_heat": 3.1}, {"branch": 3, "at": "q = (0, 1/7, 1/9)", "equivalent_wavevectors": 4, "frequency_cm-1": 54, "speed_km_per_s": 5.2, "lifetime_ps": 5.9, "percent_of_heat": 3.0}, {"branch": 2, "at": "q = (0, 1/7, 1/9)", "equivalent_wavevectors": 4, "frequency_cm-1": 27, "speed_km_per_s": 2.8, "lifetime_ps": 15, "percent_of_heat": 2.1}, {"branch": 3, "at": "q = (1/3, 1/7, −1/9)", "equivalent_wavevectors": 4, "frequency_cm-1": 60, "speed_km_per_s": 4.7, "lifetime_ps": 5.1, "percent_of_heat": 2.1}, {"branch": 3, "at": "q = (1/3, 1/7, 0)", "equivalent_wavevectors": 4, "frequency_cm-1": 61, "speed_km_per_s": 4.9, "lifetime_ps": 4.3, "percent_of_heat": 2.0}, {"branch": 2, "at": "q = (0, 0, 1/9)", "equivalent_wavevectors": 2, "frequency_cm-1": 18, "speed_km_per_s": 3.0, "lifetime_ps": 24, "percent_of_heat": 1.9}], "heat_capacity_weighted_anharmonic_linewidth_percent_of_frequency": 6.3, "that_linewidth_without_four_phonon_scattering_percent": 3.7, "cubic_forces_at_classical_thermal_displacements_percent_of_harmonic": 22, "four_phonon_percent_of_heat_carrying_phonons_scattering": 14, "tunnelling_percent_of_conductivity": 24}, "ground_state": {"method": "r²SCAN", "program": "dft", "energy_above_hull_meV_per_atom": 0, "magnetic_order": "none"}, "notes_on_the_results": {"notes": ["The direction of the lowest principal value lies 13° from a.", "The conductivity would be 18% higher without four-phonon scattering, and unchanged in the relaxation-time approximation.", "Our own correction for the longest sound waves, which phono3py's mesh samples poorly, gives 13% of the conductivity.", "Tunnelling isn't calculated again for the mean values without four-phonon scattering, with one isotope of each element and in grains, but is held at 0.45 W/(m K).", "By the fitted force constants, the lowest optical mode at Γ is 92 cm⁻¹, with 95% of its kinetic energy on La; and the lowest mode of the waves that double the cell, at the zone-boundary point q = (1, 0, 0), is 50 cm⁻¹, moving the atoms mostly along b, with 84% of its kinetic energy on La.", "At 600 K its phonons are strongly damped. Heat then also shifts their frequencies, which is left out, and can change the value by a third or more.", "A separate calculation of its harmonic spectrum, by frozen waves, found no imaginary mode at its own wavevectors."]}, "run_times": {"this_property": ["Drawing of randomly displaced supercells: 2 s on 4 vCPUs (Intel Xeon).", "r²SCAN single point, 64 runs: from 9 s (72 atoms, 4 k-points) to 22 s (90 atoms, 2×2×2 k-mesh) on 16 vCPUs (AMD EPYC), summing to 14 min.", "r²SCAN single point, 18 runs: from 18 s (54 atoms, 4 k-points) to 29 s (90 atoms, 2 k-points) on 4 vCPUs (AMD EPYC), summing to 6.5 min.", "r²SCAN DFPT permittivity and Born charges with their ground state (18 atoms, 48 k-points, further k-points of its own for the field's response): 14 s on 16 vCPUs (AMD EPYC).", "phono3py and FourPhonon, phonon Boltzmann transport with three-phonon scattering and randomly sampled four-phonon processes, after a fit of force constants to given forces (18 atoms, 378 three-phonon q-points): 4.0 min on 16 vCPUs (AMD EPYC).", "Together these used 5.3 vCPU-hours."]}}